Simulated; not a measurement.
{"formula": "BaMo2(PO4)3", "space_group": "R-3c", "property": "Raman spectrum", "method": {"name": "harmonic modes at Γ, from force constants by displacements in r²SCAN+U", "program": "The DFT code, with our own scripts for the modes and their symmetries", "known_error": "In our tests on 8 metals, half of 23 measured Raman lines were met within 2.1%, but three were 13 to 15% off; none of those crystals had an imaginary mode at Γ."}, "notes": ["Only a few kinds of bond are examined in naming a mode's motion, so it may also stretch others.", "The lines' areas aren't calculated.", "The magnetic order has less symmetry than the atoms, and the modes are averaged over its domains, so any splitting that it causes is left out.", "Scattering by magnons is left out.", "The k-points can move a metal's low modes far: in our tests a denser mesh raised one by half in one metal, and made a large imaginary one real in another.", "The remaining notes are on the crystal's structure and ground state.", "r²SCAN+U can choose the wrong magnetic order, or give one to a crystal that really has none."], "caution": "Some of these results are doubtful; see the notes after them.", "structure": {"cell": {"a": 8.637, "c": 23.912}, "sites": [["Ba", "6b", 0, 0, 0], ["Mo", "12c", 0, 0, 0.1507], ["P", "18e", 0.2872, 0, 0.25], ["O", "36f", 0.0248, 0.1946, 0.9057], ["O", "36f", 0.0473, 0.2168, 0.1979]], "relaxed_in": "r²SCAN+U (U = 2.7 eV on Mo)", "starting_structure": "a measured one from the Crystallography Open Database"}, "values": {"lines_allowed_by_symmetry": 25, "strongest_line_cm-1": null, "strongest_line_percent_of_area": null, "strongest_line_efficiency_1e-9_per_cm_per_sr": null, "total_efficiency_1e-9_per_cm_per_sr": null, "lines": [{"frequency_cm-1": 71, "symmetry": "Eg", "kinetic_energy_and_motion": "O 82%; turns PO₄ groups"}, {"frequency_cm-1": 129, "symmetry": "Eg", "kinetic_energy_and_motion": "O 75%, Mo 23%; turns PO₄ groups"}, {"frequency_cm-1": 135, "symmetry": "A1g", "kinetic_energy_and_motion": "O 49%, Mo 47%"}, {"frequency_cm-1": 149, "symmetry": "Eg", "kinetic_energy_and_motion": "O 43%, Mo 39%, P 18%"}, {"frequency_cm-1": 168, "symmetry": "Eg", "kinetic_energy_and_motion": "O 72%, P 17%; shifts PO₄ groups"}, {"frequency_cm-1": 180, "symmetry": "A1g", "kinetic_energy_and_motion": "O 75%, P 20%; shifts PO₄ groups"}, {"frequency_cm-1": 187, "symmetry": "Eg", "kinetic_energy_and_motion": "O 80%, P 17%; shifts PO₄ groups"}, {"frequency_cm-1": 246, "symmetry": "Eg", "kinetic_energy_and_motion": "O 69%, Mo 25%"}, {"frequency_cm-1": 281, "symmetry": "Eg", "kinetic_energy_and_motion": "O 57%, Mo 35%"}, {"frequency_cm-1": 306, "symmetry": "A1g", "kinetic_energy_and_motion": "O 64%, Mo 35%"}, {"frequency_cm-1": 333, "symmetry": "Eg", "kinetic_energy_and_motion": "O 63%, Mo 33%; stretches Mo–O"}, {"frequency_cm-1": 393, "symmetry": "Eg", "kinetic_energy_and_motion": "O 94%; bends PO₄ groups"}, {"frequency_cm-1": 402, "symmetry": "A1g", "kinetic_energy_and_motion": "O 94%; bends PO₄ groups"}, {"frequency_cm-1": 437, "symmetry": "Eg", "kinetic_energy_and_motion": "O 97%; bends PO₄ groups"}, {"frequency_cm-1": 450, "symmetry": "A1g", "kinetic_energy_and_motion": "O 94%; bends PO₄ groups"}, {"frequency_cm-1": 526, "symmetry": "Eg", "kinetic_energy_and_motion": "O 57%, P 43%; bends PO₄ groups"}, {"frequency_cm-1": 552, "symmetry": "Eg", "kinetic_energy_and_motion": "O 63%, P 31%; bends PO₄ groups"}, {"frequency_cm-1": 562, "symmetry": "A1g", "kinetic_energy_and_motion": "O 62%, P 30%; bends PO₄ groups"}, {"frequency_cm-1": 637, "symmetry": "Eg", "kinetic_energy_and_motion": "O 62%, P 35%; bends PO₄ groups"}, {"frequency_cm-1": 983, "symmetry": "Eg", "kinetic_energy_and_motion": "O 64%, P 36%; stretches P–O antisymmetrically"}, {"frequency_cm-1": 1010, "symmetry": "Eg", "kinetic_energy_and_motion": "O 61%, P 39%; stretches P–O antisymmetrically"}, {"frequency_cm-1": 1022, "symmetry": "A1g", "kinetic_energy_and_motion": "O 61%, P 39%; stretches P–O antisymmetrically"}, {"frequency_cm-1": 1037, "symmetry": "Eg", "kinetic_energy_and_motion": "O 94%; stretches P–O"}, {"frequency_cm-1": 1055, "symmetry": "Eg", "kinetic_energy_and_motion": "O 69%, P 31%; stretches P–O antisymmetrically"}, {"frequency_cm-1": 1059, "symmetry": "A1g", "kinetic_energy_and_motion": "O 100%; stretches P–O symmetrically"}], "optical_modes_by_where_symmetry_allows_them": {"Raman": "8A1g + 17Eg", "infrared": "9A2u + 18Eu", "neither Raman nor infrared": "9A1u + 9A2g"}}, "ground_state": {"method": "r²SCAN+U", "program": "dft", "energy_above_hull_meV_per_atom": 22, "magnetic_order": "ferromagnetic", "kind_of_order_is_decided_in_this_method": false}, "notes_on_the_results": {"notes": ["In r²SCAN+U the crystal has no gap, so any laser would be in resonance.", "An imaginary frequency means that in r²SCAN+U the crystal would distort along that vibration. Moving the atoms along the vibration at 927i cm⁻¹ would lower the space group to R32.", "An imaginary mode, A1u at 927i cm⁻¹, isn't Raman-active, and so isn't among the lines.", "Its harmonic spectrum, by frozen waves, has a mode of 908i cm⁻¹ at Γ, so the crystal may distort at 0 K, and all of this is for the undistorted structure. With a Hubbard U, so large an imaginary mode probably means that the electrons' calculated state is itself unstable, or nearly so, to an order of charges or orbitals that its cell or symmetry leaves out. It then doesn't show that the real crystal distorts. The numbers here are for that same state, and may be far off. r²SCAN can invent an imaginary mode in a magnetic metal: in our test it gave a stable ferromagnet (hcp Co) a large one, in two programs.", "The remaining notes are on the crystal's structure and ground state.", "Its volume ends 6% larger than in the measured structure from which it began, which is beyond the usual error.", "The magnetic order is undecided, since the lowest states are too close to rank with confidence.", "In its magnetic order, a distortion strains the crystal by up to 0.7% and shifts atoms by up to 0.08 Å, which is averaged out in the structure that is given.", "The ground state's Fermi level lies about 0.2 eV below a gap of about 2.9 eV, with 2 holes between them for every 36 atoms.", "The crystal comes out as a metal with its U, which suits insulators: a U favours moments, and an order of charges or orbitals that would open a gap can be missed."]}, "run_times": {"this_property": ["r²SCAN+U finite-difference Γ-point phonons with their ground state (36 atoms, 180 k-points, spin-polarised): 8.0 h on 16 vCPUs (AMD EPYC)."]}}